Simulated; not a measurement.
{"formula": "TlPuGeS4", "space_group": "P-1", "property": "Bader charges", "method": {"name": "r²SCAN+rVV10, with Bader's analysis of the density", "program": "our DFT code", "known_error": "In our tests on over 100 crystals, our DFT code's and VASP's mean charges of an element differed by 0.01 e in the median, and by about 0.3 e at most, in perchlorates, where our DFT code's match a calculation with all the electrons."}, "notes": ["Sites are numbered by element in the order of the structure's list, and are given only where an element's atoms differ by 0.05 e or more.", "A Bader charge is not an oxidation state: in a salt it's usually smaller, and in an alloy it also counts how the atoms share the space.", "Our own script averages the atoms' charges, and gives any maximum of the density on a bond between two like atoms of a non-metal or metalloid to those atoms.", "The values leave out spin–orbit coupling.", "The remaining notes are on the crystal's structure and ground state.", "A partly filled 5f shell has several states in r²SCAN, and a calculation can end in one that is up to 0.1 eV per atom above the lowest, with another gap and another ranking of the magnetic orders. An order of the 5f electrons can distort a crystal far more here than it really does: in our tests it strained a cubic one by 3.5%.", "r²SCAN puts the filled 5f levels of plutonium too high and the empty ones too low, so the real gap may be much wider than r²SCAN's.", "With spin–orbit coupling a gap in r²SCAN+rVV10 is usually too narrow, so it needn't be nearer the real one than the gap without.", "r²SCAN+rVV10 can choose the wrong magnetic order, or give one to a crystal that really has none."], "caution": "The crystal's structure or ground state is in some doubt; see the notes after the results.", "structure": {"cell": {"a": 6.59, "b": 6.644, "c": 8.528, "alpha": 89.27, "beta": 72.11, "gamma": 84.04}, "sites": [["Tl", "2i", 0.2423, 0.2504, 0.0632], ["Pu", "2i", 0.2635, 0.2925, 0.5559], ["Ge", "2i", 0.2786, 0.7528, 0.3154], ["S", "2i", 0.0739, 0.7716, 0.1559], ["S", "2i", 0.0795, 0.726, 0.5775], ["S", "2i", 0.4819, 0.5169, 0.7326], ["S", "2i", 0.4865, 0.9986, 0.2926]], "relaxed_in": "r²SCAN+rVV10", "starting_structure": "a calculated one from the Alexandria database"}, "values": {"mean_charges_e": {"Tl": 0.7, "Pu": 1.86, "Ge": 1.38, "S": -0.98}, "charges_of_unlike_sites_e": {"S1": -0.95, "S2": -1.03, "S3": -0.98, "S4": -0.98}, "mean_basin_volumes_Å3": {"Tl": 30.1, "Pu": 20.4, "Ge": 12.1, "S": 28.5}}, "ground_state": {"method": "r²SCAN+rVV10", "program": "our DFT code", "energy_above_hull_meV_per_atom": 3, "magnetic_order": "ferromagnetic", "kind_of_order_is_decided_in_this_method": false}, "notes_on_the_results": {"notes": ["The remaining notes are on the crystal's structure and ground state.", "The crystal's relaxation began in space group P2_1/m with 14 atoms in the primitive cell, and didn't keep that symmetry.", "The ground state's moments on plutonium are the spins alone, without the orbital moments that spin–orbit coupling brings. The real moments on plutonium, and their order, may be quite different, or they may vanish.", "The magnetic order is undecided, since an order that lay near or below parallel spins in rougher runs has no final run on this structure."]}, "run_times": {"this_property": ["Our DFT code, r²SCAN+rVV10 single point with Bader charges (28 atoms, 72 k-points, spin-polarised): 6.8 min on 16 vCPUs (Intel Xeon)."]}}